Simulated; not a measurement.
{"formula": "CsRbSn2Sb2", "space_group": "P3m1", "property": "Bader charges", "method": {"name": "r²SCAN+rVV10, with Bader's analysis of the density", "program": "our DFT code", "known_error": "In our tests on over 100 crystals, our DFT code's and VASP's mean charges of an element differed by 0.01 e in the median, and by about 0.3 e at most, in perchlorates, where our DFT code's match a calculation with all the electrons."}, "notes": ["A Bader charge is not an oxidation state: in a salt it's usually smaller, and in an alloy it also counts how the atoms share the space.", "Our own script averages the atoms' charges, and gives any maximum of the density on a bond between two like atoms of a non-metal or metalloid to those atoms.", "The values leave out spin–orbit coupling.", "The remaining notes are on the crystal's structure and ground state.", "With spin–orbit coupling a gap in r²SCAN+rVV10 is usually too narrow, so it needn't be nearer the real one than the gap without."], "caution": "The crystal's structure or ground state is in some doubt; see the notes after the results.", "values": {"mean_charges_e": {"Cs": 0.69, "Rb": 0.73, "Sn": 0.0, "Sb": -0.71}, "mean_basin_volumes_Å3": {"Cs": 40.9, "Rb": 31.3, "Sn": 39.0, "Sb": 43.2}}, "structure": {"cell": {"a": 4.442, "c": 13.849}, "sites": [["Cs", "1a", 0, 0, 0], ["Rb", "1b", "1/3", "2/3", 0.5002], ["Sn", "1c", "2/3", "1/3", 0.2127], ["Sn", "1c", "2/3", "1/3", 0.6992], ["Sb", "1a", 0, 0, 0.3134], ["Sb", "1b", "1/3", "2/3", 0.7999]], "relaxed_in": "r²SCAN+rVV10", "starting_structure": "a calculated one from the Open Quantum Materials Database"}, "ground_state": {"method": "r²SCAN+rVV10", "program": "our DFT code", "energy_above_hull_meV_per_atom": 0, "magnetic_order": "none"}, "notes_on_the_results": {"notes": ["The remaining notes are on the crystal's structure and ground state.", "In r²SCAN+rVV10, a gap as narrow as this crystal's is often half the real one, or less."]}, "run_times": {"this_property": ["Our DFT code, r²SCAN+rVV10 single point with Bader charges (6 atoms, 225 k-points): 40 s on 4 vCPUs (AMD EPYC)."]}}